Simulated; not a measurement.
{"series": "Pairs of Li on a site of Zn with a defect on a site of Se in zinc-blende ZnSe, at the charge -1", "what_changes": "the partner", "about": "These values are gathered from the members' own records, and the series may have further members that aren't given here. A pair of members is compared in the methods that have both. The methods disagree on it if two put it in opposite orders, each by more than any stated margin, and it's otherwise too close to tell if one is within that margin. Signs are counted likewise. A percentage is null where the mean size is within the margin. Agreement between methods doesn't show that they're right.", "quantities": [{"quantity": "the relaxation volume with the Fermi level tied to the valence band's edge, in Å³", "methods_and_checks": ["Plane-wave PAW DFT, from supercells' stresses, with each method on its own lattice. Against measurements, and as a share of their mean size, HSE06 missed the volumes of 12 dopants in Si, Ge, GaAs and diamond by 20% on average, the pressure shifts of 16 levels in Si, Ge, GaAs and InP by 19%, and the traceless dipoles of 6 defects in Si and diamond by 26%, with every clear sign right. Most of those levels' shifts are largely the band's own. No other host was checked, and so no oxide or nitride."], "members": [{"member": "N on a site of Se", "HSE06": -19.8, "DD-r²SCAN": -20.9, "r²SCAN": -23.6}, {"member": "a vacancy of Se", "HSE06": -17.8, "DD-r²SCAN": -18.7, "r²SCAN": -19.6}], "agreement": {"margin": 0.7, "all methods": {"on_each_member's_sign": {"agree": 2, "disagree": 0}, "on_each_pair's_order": {"agree": 1, "disagree": 0}}, "DD-r²SCAN against HSE06": {"on_each_member's_sign": {"agree": 2, "disagree": 0}, "on_each_pair's_order": {"agree": 1, "disagree": 0}, "mean_difference": -1.0, "mean_absolute_difference_as_percent_of_the_mean_size": 5.3, "mean_absolute_difference_in_changes_between_members_as_percent_of_their_mean_size": 10.0}, "r²SCAN against HSE06": {"on_each_member's_sign": {"agree": 2, "disagree": 0}, "on_each_pair's_order": {"agree": 1, "disagree": 0}, "mean_difference": -2.8, "mean_absolute_difference_as_percent_of_the_mean_size": 14.9, "mean_absolute_difference_in_changes_between_members_as_percent_of_their_mean_size": 100.0}}}]}